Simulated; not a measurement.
{"formula": "Ta2Co2RuIrZn2", "space_group": "P-4m2", "property": "magnetocrystalline anisotropy and orbital moments", "method": {"name": "r²SCAN with spin–orbit coupling, in the projected form, by second variation, summed by tetrahedra", "program": "dft", "known_error": "On 20 ferromagnetic metals in our tests, given their measured structures and orders, it had the measured easy direction for 16 and the anisotropy constant within a factor of two for 10, but another order can reverse its sign. r²SCAN has no unique form for spins that can tilt. On 60 random magnets with small cells, in the DFT code but with smearing, older PAW data and coarser k-meshes, the spin–orbit part in its multicollinear form, which we trust less, differed from the projected form's by a median of 21%, and had the other sign for 6. In the projected form, second variation came within 10% of self-consistent runs for 56 of the 58 of those that had both."}, "notes": ["With so heavy an element, second variation can be a third off a self-consistent result.", "The anisotropy is for 0 K, and includes the dipolar energy. We haven't tested the orbital moments against measurements.", "The remaining notes are on the crystal's structure and ground state.", "r²SCAN puts the magnetic metals Cr, Fe and Co too low in energy beside many of their compounds, so one that has been made can seem unstable, most of all where that element is among its competing phases.", "r²SCAN can give a metal moments that are too large, or that the real one lacks, and can choose the wrong order."], "structure": {"cell": {"a": 4.29, "c": 6.04}, "sites": [["Ta", "2g", 0, 0.5, 0.2479], ["Co", "1a", 0, 0, 0], ["Co", "1c", 0.5, 0.5, 0.5], ["Ru", "1b", 0.5, 0.5, 0], ["Ir", "1d", 0, 0, 0.5], ["Zn", "2g", 0, 0.5, 0.7523]], "relaxed_in": "r²SCAN", "starting_structure": "a calculated one from the Open Quantum Materials Database"}, "values": {"anisotropy_constant_MJ_per_m3": -2.0, "anisotropy_energy_meV_per_magnetic_atom": -0.69, "easy_plane_at_right_angles_to": "c", "direction_is_clear_of_the_k_point_error": true, "orbital_moments_μB": {"spins along c": {"Ta": 0.013, "Co1": 0.067, "Co2": 0.056, "Ru": 0.009, "Ir": 0.036}, "spins along a": {"Ta": 0.001, "Co1": 0.052, "Co2": 0.055, "Ru": 0.011, "Ir": 0.015}}}, "ground_state": {"method": "r²SCAN", "program": "dft", "energy_above_hull_meV_per_atom": 36, "magnetic_order": "ferrimagnetic", "kind_of_order_is_decided_in_this_method": false}, "notes_on_the_results": {"notes": ["In the calculated order, spins are opposed in all of the Co1–Co2 pairs at 4.28 Å and in none of the Co1–Co1 pairs at 4.29 Å. An element's sites are numbered as they come in the structure. The real crystal's pattern can be another.", "Spin–orbit coupling is added to the collinear state by second variation. In r²SCAN the spin moments within atomic spheres are Co1 1.28, Co2 −1.33, Ru 0.22, Ir −0.12 μB.", "The spins lie in the plane at right angles to c. Along c they cost 0.69 meV per magnetic atom more, so K = −2.00 MJ/m³, to within about 0.07 from the k-points and how they are summed.", "In meV per magnetic atom, the energy along a less that along c is made of −0.69 from spin–orbit coupling in second variation with smearing, +0.00 from removing the smearing and −0.01 from the dipolar fields between the atoms (without a sample's shape). Half the change in each element's spin–orbit energy is Ta −0.01, Co +0.00, Ru +0.00, Ir −0.59, Zn +0.01. That splits what two elements cause together equally between them, and would add up to the first part if second order were exact.", "Orbital moments are means over a site's atoms, projected on orthogonalised (Löwdin) atomic orbitals, in second variation, and positive where parallel to the atom's spin.", "The dipolar part is summed over the spin density of the run without spin–orbit coupling. It leaves out each atom's field on itself, taking an atom to be all the points that lie nearest to it.", "In its projected form, r²SCAN sees the spin density only along the direction that is being tested, so a tilt of the spins away from that direction has no exchange field.", "The finest k-mesh has 11,664 points. The directions' energies are summed on it by tetrahedra, which have no smearing but converge more slowly with the k-mesh. The density, the spin and orbital moments and the elements' shares have a Gaussian smearing of 0.1 eV. The PAW data and the cutoff, of 627 eV, are the defaults of the DFT code."]}, "run_times": {"this_property": ["r²SCAN single point (8 atoms, 432 k-points, spin-polarised): 27 s on 4 vCPUs (Intel Xeon).", "NumPy and SciPy, dipolar sum over the spin density: 3 s on 4 vCPUs (Intel Xeon).", "r²SCAN single point with force-theorem magnetic anisotropy, continued from the converged state, 2 runs (8 atoms, 432 k-points, spin-polarised): 4.6 min (3,456-point k-mesh for the non-self-consistent bands) and 11 min (11,664-point k-mesh for the non-self-consistent bands) on 4 vCPUs (Intel Xeon).", "Together these used 66 vCPU-minutes."]}}